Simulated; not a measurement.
{"material": "Mg3Pt", "space_group": "P6_3/mmc (194)", "method": "Plane-wave PAW DFT in our DFT code, on a perfect, fully ordered crystal, which may really be disordered, or stable only at another pressure or temperature. The main method, r²SCAN, relaxed it at 0 K within its space group, and searched its primitive cell for a lower electronic or magnetic state. Its Fermi surface is in r²SCAN, PBEsol, LAK (the meta-GGA of Lebeda, Aschebrock and Kümmel), HSE06 and r²SCAN with spin–orbit coupling, all from that structure and any moments, with no further search. Spin–orbit coupling is left out unless it's named. The interpolated bands were cut into sheets at a row of energies, for a thermal mean at 295 K, and Chambers's formula was summed over the electrons' semiclassical orbits on them, without magnetic breakdown. Except in any section on phonons, the scattering isn't calculated. Every state is assumed to have either the same mean free path λ or the same relaxation time, whose size then cancels from the weak-field Hall coefficient. In r²SCAN with spin–orbit coupling the sheets are the program's coarser ones, since the run with the usual ones failed. The Hall tensors for assumed scattering in r²SCAN with spin–orbit coupling, at 295 K, and any bands' parts of them, come instead from further runs, in which our own code summed the weak-field limit of Chambers's formula over the sheets' triangles, with no orbits. Those sheets were cut at the usual accuracy, though in r²SCAN with spin–orbit coupling without the program's optional refinement.", "definitions": "The Hall tensor R is that of E = (R B) × J, and is negative for electrons. Its mean is a third of its trace. The Hall density is 1/|eR|, from that mean, and counts the carriers only for a single round pocket. ρλ is the resistivity times an equal path, and its mean is that of the mean conductivity. The Hall mobility is the size of the mean R over the mean resistivity, so in an anisotropic metal it mixes directions. It's left out where the anisotropy is extreme, or puts it above the mobility for every choice of axes. The ballistic conductance is per area of the named plane. x lies along a, y in the plane of a and b, and z at right angles to both.", "tests": "Our tests, as shares of a Hall tensor's largest component (or of 0.5e-10 m³/C, if that is more), for assumed scattering: in the main method, finer meshes and sheets moved about 4,000 metals' tensors at 0 K by a median 0.3%, about one in 100 by over 10%, and the worst by 56%. Our own sum over the triangles stands in for the orbits where the usual sheets failed, where ρλ differs over tenfold between directions, or where the tensors at 0 and 295 K lie very far apart. In PBEsol, VASP with BoltzTraP2 repeated 131 cells of up to 8 atoms within a median 2.5% for equal paths and 5% for equal times, though a tenth were over about 20% off, and the worst 73%. The finer settings moved the mean transverse magnetoresistance at 100 T nm by a median 0.3% of itself and up to 20%, where it's over 0.001%. HSE06's k-mesh is twice as coarse as the others', and neither it nor the phonons' meshes were tested.", "lab_check": "Our Hall coefficients missed their lab check, which was fixed beforehand for equal paths. In 15 nonmagnetic compounds at room temperature, two of them silicides and none an aluminide, the main method's differed from the measured ones by a median 59%, with one sign wrong, and 5 of 14 elements' signs were wrong too. For equal times the compounds' differed by 57%, with no sign wrong. With the phonons' own scattering they differed by 39%, with no sign wrong, in the 14 that gave a value. Most of the measurements are of films or were read off figures, and three doubtful ones were left out. Other studies of three of our worst misses, which we looked for only afterwards, differ from those used by up to tenfold and lie nearer to ours, so these figures may overstate our errors up to twofold.", "series": ["Crystals in P6_3/mmc with 2+4 Mg and 2 X in the primitive cell: Hall coefficients"], "doubts": ["Some of these results are doubtful; see the notes after them."], "with_the_phonons'_scattering": "Its phonons weren't calculated, so its stability is unchecked too.", "Hall_coefficient_at_295_K_for_assumed_scattering_1e-10_m3_C": {"r²SCAN": {"equal_mean_free_paths": {"field along a": -0.357, "field along c": 1.22, "mean": 0.17}, "equal_relaxation_times": {"field along a": 0.876, "field along c": 2.52, "mean": 1.42}}, "PBEsol": {"equal_mean_free_paths": {"field along a": -0.381, "field along c": 1.07, "mean": 0.105}, "equal_relaxation_times": {"field along a": 0.777, "field along c": 2.25, "mean": 1.27}}, "LAK": {"equal_mean_free_paths": {"field along a": -0.326, "field along c": 1.18, "mean": 0.174}, "equal_relaxation_times": {"field along a": 0.891, "field along c": 2.52, "mean": 1.43}}, "HSE06": {"equal_mean_free_paths": {"field along a": -0.359, "field along c": 1.08, "mean": 0.122}, "equal_relaxation_times": {"field along a": 0.659, "field along c": 2.16, "mean": 1.16}}, "r²SCAN with spin–orbit coupling": {"equal_mean_free_paths": {"field along a": -0.768, "field along c": 1.73, "mean": 0.064}, "equal_relaxation_times": {"field along a": 1.13, "field along c": 3.31, "mean": 1.86}}}, "its_mean_for_equal_paths": {"sign": "All 5 methods with a value have it positive, though they share that assumption.", "range_across_methods_1e-10_m3_C": 0.11, "as_percent_of_their_mean_size": 87.0}, "from_that_mean": {"r²SCAN": {"sign": "as of holes", "Hall_density_1e22_per_cm3": 36.7, "Hall_density_per_atom": 6.94, "Hall_mobility_for_each_nm_of_path_cm2_V_s": 0.154}, "LAK": {"sign": "as of holes", "Hall_density_1e22_per_cm3": 35.8, "Hall_density_per_atom": 6.77, "Hall_mobility_for_each_nm_of_path_cm2_V_s": 0.158}, "HSE06": {"sign": "as of holes", "Hall_density_1e22_per_cm3": 51.2, "Hall_density_per_atom": 9.68, "Hall_mobility_for_each_nm_of_path_cm2_V_s": 0.112}}, "by_band_in_r²SCAN_for_equal_paths": {"about": "The bands near the Fermi level, upwards in energy, but for those with next to no part. Two that a screw axis sticks together on a face of the zone count as one.", "bands": [{"percent_of_the_conductivity": 7.7, "part_of_the_mean_Hall_coefficient_1e-10_m3_C": 0.469}, {"percent_of_the_conductivity": 33.1, "part_of_the_mean_Hall_coefficient_1e-10_m3_C": 1.05}, {"percent_of_the_conductivity": 59.3, "part_of_the_mean_Hall_coefficient_1e-10_m3_C": -1.35}]}, "magnetoresistance": {"about": "The rise of the resistivity in a field, in % and to no finer than 0.001, for equal paths. It depends only on the field times the path. A mean is over fields and currents along x, y and z. These values have no lab check.", "transverse_mean": {"r²SCAN": {"100 T nm": 1.7, "1000 T nm": 36.0}, "PBEsol": {"100 T nm": 1.8, "1000 T nm": 37.0}, "LAK": {"100 T nm": 1.7, "1000 T nm": 36.0}, "HSE06": {"100 T nm": 1.8, "1000 T nm": 37.0}, "r²SCAN with spin–orbit coupling": {"100 T nm": 2.1, "1000 T nm": 56.0}}, "longitudinal_mean": {"r²SCAN": {"100 T nm": 0.76, "1000 T nm": 15.0}, "PBEsol": {"100 T nm": 0.82, "1000 T nm": 16.0}, "LAK": {"100 T nm": 0.79, "1000 T nm": 15.0}, "HSE06": {"100 T nm": 0.82, "1000 T nm": 16.0}, "r²SCAN with spin–orbit coupling": {"100 T nm": 0.4, "1000 T nm": 8.6}}, "in_r²SCAN_at_100_T_nm": {"field along x": {"current along x": 0.79, "current along y": 1.3, "current along z": 2.6}, "field along y": {"current along x": 1.3, "current along y": 0.75, "current along z": 2.6}, "field along z": {"current along x": 1.2, "current along y": 1.2, "current along z": 0.74}}}, "Fermi_surface": {"r²SCAN": {"rho_lambda_1e-16_ohm_m2": {"along a": 11.3, "along c": 10.6, "mean": 11.1}, "mean_speed_1e5_m_s": 8.05, "ballistic_conductance_1e15_S_m2": {"(0001)": 0.671, "(10-10)": 0.656, "(11-20)": 0.641, "(10-11)": 0.683}}, "PBEsol": {"rho_lambda_1e-16_ohm_m2": {"along a": 11.2, "along c": 10.5, "mean": 11.0}, "mean_speed_1e5_m_s": 7.8, "ballistic_conductance_1e15_S_m2": {"(0001)": 0.677, "(10-10)": 0.665, "(11-20)": 0.65, "(10-11)": 0.69}}, "LAK": {"rho_lambda_1e-16_ohm_m2": {"along a": 11.3, "along c": 10.5, "mean": 11.0}, "mean_speed_1e5_m_s": 8.19, "ballistic_conductance_1e15_S_m2": {"(0001)": 0.675, "(10-10)": 0.659, "(11-20)": 0.644, "(10-11)": 0.686}}, "HSE06": {"rho_lambda_1e-16_ohm_m2": {"along a": 11.1, "along c": 10.4, "mean": 10.9}, "mean_speed_1e5_m_s": 9.13, "ballistic_conductance_1e15_S_m2": {"(0001)": 0.685, "(10-10)": 0.67, "(11-20)": 0.655, "(10-11)": 0.698}}, "r²SCAN with spin–orbit coupling": {"rho_lambda_1e-16_ohm_m2": {"along a": 12.1, "along c": 14.9, "mean": 12.9}, "mean_speed_1e5_m_s": 7.52, "ballistic_conductance_1e15_S_m2": {"(0001)": 0.501, "(10-10)": 0.592, "(11-20)": 0.586, "(10-11)": 0.597}}}, "at_0_K": {"Hall_coefficient_1e-10_m3_C": {"r²SCAN": {"equal_mean_free_paths": {"field along a": -0.453, "field along c": 1.33, "mean": 0.14}, "equal_relaxation_times": {"field along a": 0.856, "field along c": 2.54, "mean": 1.42}}}, "largest_change_of_a_component_with_finer_meshes_and_sheets_in_r²SCAN": {"equal_mean_free_paths": {"1e-10_m3_C": 0.001, "percent_of_the_largest_component": 0.1}, "equal_relaxation_times": {"1e-10_m3_C": 0.002, "percent_of_the_largest_component": 0.1}}}, "copper_calculated_likewise": {"Hall_coefficient_at_295_K_1e-10_m3_C": {"with_the_phonons'_scattering": {"r²SCAN": -0.399, "PBEsol": -0.389, "RPBE": -0.477}, "equal_mean_free_paths": {"r²SCAN": -0.357, "PBEsol": -0.358, "LAK": -0.35, "HSE06": -0.375}, "equal_relaxation_times": {"r²SCAN": -0.452, "PBEsol": -0.453, "LAK": -0.444, "HSE06": -0.472}}, "transverse_magnetoresistance_at_100_T_nm_percent": {"r²SCAN": 0.027, "PBEsol": 0.027, "LAK": 0.027, "HSE06": 0.028}}, "structure_in_r²SCAN": {"conventional_cell": {"lengths_A": [4.5883, 4.5883, 8.3007], "angles_deg": [90.0, 90.0, 120.0]}, "primitive_vectors_A": [[4.5883, 0.0, 0.0], [-2.2941, 3.9736, 0.0], [0.0, 0.0, 8.3007]], "fractional_sites": [["Mg", 0.0, 0.0, 0.25], ["Mg", 0.0, 0.0, 0.75], ["Mg", 0.3333, 0.6667, 0.5771], ["Mg", 0.6667, 0.3333, 0.0771], ["Mg", 0.6667, 0.3333, 0.4229], ["Mg", 0.3333, 0.6667, 0.9229], ["Pt", 0.3333, 0.6667, 0.25], ["Pt", 0.6667, 0.3333, 0.75]]}, "notes_on_the_results": {"doubts": ["In HSE06 the program warned of a possible lower state, with a gap or unpaired spins, though true metals can get that warning too. None was searched for.", "For a field along at least one axis, the Hall coefficient's sign depends on the scattering.", "In r²SCAN its bands' parts of the mean Hall coefficient for equal paths nearly cancel, so unequal scattering could change even its sign."]}, "run_times": ["r²SCAN relaxation of the crystal, with a search for lower electronic states, in our DFT code (8 atoms): 53 s on 32 vCPUs (AMD EPYC).", "r²SCAN Fermi sheets at 295 K, with their orbits in a magnetic field, in our DFT code (8 atoms): 404 s on 16 vCPUs (Intel Xeon).", "r²SCAN Fermi sheets at 0 K, with their orbits in a magnetic field, in our DFT code, 2 runs (8 atoms): 33 to 38 s each on 16 vCPUs (AMD EPYC, AMD EPYC 9755).", "PBEsol Fermi sheets at 295 K, with their orbits in a magnetic field, in our DFT code (8 atoms): 223 s on 16 vCPUs (Intel Xeon).", "LAK Fermi sheets at 295 K, with their orbits in a magnetic field, in our DFT code (8 atoms): 230 s on 16 vCPUs (Intel Xeon).", "HSE06 Fermi sheets at 295 K, with their orbits in a magnetic field, in our DFT code (8 atoms): 181 s on 16 vCPUs (AMD EPYC).", "r²SCAN with spin–orbit coupling Fermi sheets at 295 K, with their orbits in a magnetic field, in our DFT code, in which at least one calculation stopped for want of memory: 102 s on 16 vCPUs (Intel Xeon).", "r²SCAN with spin–orbit coupling Fermi sheets at 295 K, with their orbits in a magnetic field, in our DFT code (8 atoms): 62 s on 16 vCPUs (AMD EPYC 9755).", "r²SCAN with spin–orbit coupling Fermi sheets at 295 K, for the sum over their triangles, in our DFT code (8 atoms): 61 s on 16 vCPUs (Intel Xeon)."]}